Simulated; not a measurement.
{"formula": "Ni2Ru3Rh6", "space_group": "P-1", "property": "magnetic ground state among collinear orders", "method": {"name": "r²SCAN", "program": "dft", "known_error": "On metals of V to Ni other than oxides and halides in our tests, it told rightly whether a magnet has a net moment or is an antiferromagnet in 82 of 96, made strong magnets' net moments 14% too large on average, and gave moments to 13 of 22 that have no magnetic order. Its competing phases and elements may have used any of our builds. Put on one zero, their energies agreed within 0.13 meV per atom in nine of ten, but about one magnetic run in fifty ended in another state."}, "notes": ["The moments are spins alone, and a site's is that within a sphere whose radius is about 0.4 of its atom's shortest bond.", "A label such as Ru2 counts that element's sites, in the structure's order.", "Plain r²SCAN's moments in the antiferromagnetic metals that we tested were about right where the measured ones are large, but 1 to 2 μB too high where those are about 2 μB or less. Plain r²SCAN also gives moments, small or large, to many metals that have no magnetic order."], "caution": "Some of these results are doubtful; see the notes after them.", "values": {"magnetic_order": "antiferromagnetic", "kind_of_order_is_decided_in_this_method": false, "net_moment_μB_per_formula_unit": 0.0, "site_moments_μB": {"Ni": [0.46, -0.46], "Ru2": [0.08, -0.08], "Rh1": [0.12, -0.12], "Rh2": [0.07, -0.07], "Rh3": [0.07, -0.07]}, "list_of_orders": [{"order": "the ground state's order (spins opposed in none of the Ni–Ni pairs at 3.74 Å, none at 4.60 Å and all at 5.25 Å)", "energy_meV_per_magnetic_atom": -1.6}, {"order": "parallel spins (0.3 μB on Ni)", "energy_meV_per_magnetic_atom": 0}, {"order": "spins opposed in all of the Ni–Ni pairs at 3.74 Å, 3/4 at 4.60 Å and all at 5.25 Å (0.3 μB on Ni)", "energy_meV_per_magnetic_atom": 0.2}, {"order": "spins opposed in all of the Ni–Ni pairs at 3.74 Å, 1/4 at 4.60 Å and all at 5.25 Å (0.3 μB on Ni)", "energy_meV_per_magnetic_atom": 0.7}]}, "structure": {"cell": {"a": 4.59, "b": 5.931, "c": 5.926, "alpha": 107.55, "beta": 105.12, "gamma": 97.27}, "sites": [["Ni", "2i", 0.3631, 0.271, 0.4502], ["Ru", "1a", 0, 0, 0], ["Ru", "2i", 0.4542, 0.0866, 0.8199], ["Rh", "2i", 0.0991, 0.8238, 0.3666], ["Rh", "2i", 0.1777, 0.6373, 0.7276], ["Rh", "2i", 0.2787, 0.4535, 0.0958]], "relaxed_in": "r²SCAN", "starting_structure": "a calculated one from the Alexandria database"}, "ground_state": {"method": "r²SCAN", "program": "dft", "energy_above_hull_meV_per_atom": 64}, "notes_on_the_results": {"notes": ["By their coarse meshes of k-points, the list's energies can be several meV off.", "The magnetic order is undecided, since the lowest states are too close to rank with confidence. One of them has a net moment of 1.0 μB per formula unit, and the values are for another. Spins are parallel out to 4.60 Å, and opposed in all of the Ni–Ni pairs at 5.25 Å and in all at 5.88 Å. The spins form alternating (001) layers, 5.4 Å apart. DFT often gives a metal weak moments that the real one lacks, so this one's may not be real.", "This is the lowest state found from 17 collinear starts. The list's distances and energies, per Ni, are from rougher runs with fewer k-points, on the structure relaxed from parallel spins. With the two compared states relaxed and with the full k-points, this state lies 2.4 meV per Ni below parallel spins. The list leaves out the state without moments, which lies at +1.7."]}}